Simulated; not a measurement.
{"formula": "Ba3PdGa3", "space_group": "Cmcm", "property": "Bader charges", "method": {"name": "r²SCAN, with Bader's analysis of the density", "program": "our DFT code", "known_error": "In our tests on over 100 crystals, our DFT code's and VASP's mean charges of an element differed by 0.01 e in the median, and by about 0.3 e at most, in perchlorates, where our DFT code's match a calculation with all the electrons."}, "notes": ["Sites are numbered by element in the order of the structure's list, and are given only where an element's atoms differ by 0.05 e or more.", "A Bader charge is not an oxidation state: in a salt it's usually smaller, and in an alloy it also counts how the atoms share the space.", "Our own script averages the atoms' charges, and gives any maximum of the density on a bond between two like atoms of a non-metal or metalloid to those atoms.", "Electrons between the atoms, as in an electride, count as an atom's unless the density has a maximum there."], "values": {"mean_charges_e": {"Ba": 1.06, "Pd": -1.03, "Ga": -0.72}, "charges_of_unlike_sites_e": {"Ba1": 1.11, "Ba2": 1.03, "Ga1": -1.12, "Ga2": -0.51}, "mean_basin_volumes_Å3": {"Ba": 30.9, "Pd": 29.7, "Ga": 28.6}}, "structure": {"cell": {"a": 4.882, "b": 11.914, "c": 14.321}, "sites": [["Ba", "4c", 0, 0.0552, 0.25], ["Ba", "8f", 0, 0.2298, 0.5988], ["Pd", "4a", 0, 0, 0], ["Ga", "4c", 0, 0.3542, 0.25], ["Ga", "8f", 0, 0.4732, 0.0836]], "relaxed_in": "r²SCAN", "starting_structure": "a calculated one from the Alexandria database"}, "ground_state": {"method": "r²SCAN", "program": "our DFT code", "energy_above_hull_meV_per_atom": 92, "magnetic_order": "none"}, "run_times": {"this_property": ["Our DFT code, r²SCAN single point with Bader charges (14 atoms, 240 k-points): 23 s on 16 vCPUs (Intel Xeon)."]}}